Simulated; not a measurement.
{"formula": "CdF2", "space_group": "Fm-3m", "property": "the bulk modulus, at the volume where the RPA's energy is least", "method": {"name": "the RPA on the bulk modulus, starting from the crystal as relaxed in r²SCAN", "program": "VASP 6.6.1; our DFT code", "by_quantity": ["bulk modulus: RPA"], "in_general": "Exact exchange plus correlation in the random-phase approximation (RPA), on r²SCAN's orbitals, at five volumes, without vibrations. The ground state's own method gives the curve's shape. Against measurements listed by Goldzak et al. (2022) and Levämäki et al. (2014), it missed on average by 2% for seven simple insulators, 4% for ten nonmagnetic transition metals and 7% for five soft metals. r²SCAN missed by 3, 8 and 6%. VASP gives the exchange and correlation energies, or our DFT code for a soft metal, and in a check the other repeats them. Our own scripts choose the cells, combine and extrapolate the runs, and fit the curve.", "caveats": ["The error is judged from the energies' scatter and their changes with the settings, and from the error of the volume, on which a modulus depends steeply. It leaves out the RPA's own error."]}, "notes": ["VASP calculated the energy by the RPA, with exact exchange, on r²SCAN's orbitals, at 10.67, 11.80, 13.04, 14.41 and 15.92 Å³ per atom.", "The error is judged from the energies' scatter and their changes with the settings, and from the error of the volume, on which a modulus depends steeply. It leaves out the RPA's own error. The calculations went as far as 125 k-points."], "values": {"bulk_modulus_by_the_RPA_in_GPa": 118}, "structure": {"cell": {"a": 5.388}, "sites": [["Cd", "4a", 0, 0, 0], ["F", "8c", 0.25, 0.25, 0.25]], "relaxed_in": "r²SCAN", "starting_structure": "a measured one from the Crystallography Open Database"}, "notes_on_the_results": {"notes": ["Bulk modulus by the RPA: 118 ± 9 GPa, at zero pressure and without vibrations. That is at 12.95 Å³ per atom, where its energy is least.", "From the same cells r²SCAN gives 113 GPa, at its own 13.04 Å³ per atom. The two methods' own moduli differ by no more than the error, so this doesn't settle which is the larger.", "At those volumes the RPA's energy lies 213, 43, 0, 49 and 167 meV per atom above the lowest of them, and r²SCAN's figures are 222, 51, 0, 42 and 153.", "r²SCAN's curve is scaled and tilted to fit the RPA's energies, which scatter about it by 1.0 meV per atom. The symmetry is kept, so nothing here tests whether the crystal is stable."], "on_the_method": {"uncertainty_of_the_calculation": {"bulk modulus": "8 GPa"}}}, "run_times": {"this_calculation": ["Our DFT code, r²SCAN relaxation in a fixed cell, 5 runs (3 atoms, 1,024 k-points, 1 step): 2 to 6 s each on 4 vCPUs (Intel Xeon), summing to 17 s."]}}